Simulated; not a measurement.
{"formula": "Ba2ZrTiO6", "space_group": "Fm-3m", "property": "barrier to an ion's migration", "of": {"ion": "Ba", "charge": 2, "mechanism": "vacancy", "path": "the easiest"}, "method": {"name": "HSE06 in a supercell, on paths from nudged elastic bands in the learned potential PET-MAD", "program": "The DFT code, with UPET 0.3.1 and ASE 3.30 for the paths"}, "notes": ["The barrier is the least energy, above the lowest form of one isolated vacancy, at which the hops that were found join into an endless path. The energy to make the vacancy, its binding to other defects, and zero-point motion are left out.", "The supercell has 80 atoms and repeats every 11.6 Å, with the crystal's lattice held. The vacancy is made by removing Ba²⁺, against a uniform background charge, so no polaron goes with it. The lattice is r²SCAN's, and HSE06's own could give another barrier. The potential has no notion of charge, so its own energies may be those of another charge.", "The potential's own values and the size corrections come from structures that the learned potential PET-MAD relaxed and DFT didn't. The potential was trained on r²SCAN, and has no notion of charge.", "Each energy has its own size correction, for the strain between the defect and its periodic copies, which the potential finds in a cell of 320 atoms. By a sum over point charges, the charge's interaction with its copies makes the barrier too high by about 0.8 eV divided by the static permittivity, which wasn't calculated.", "HSE06 samples the supercell's whole zone with one special k-point.", "Fixed settings of the search for hops, unless a run says otherwise: BFGS relaxes the defect's forms to 0.015 eV/Å or for 150 steps, whichever comes first. A band starts with 5 to 9 images between its ends, and has springs of 1 eV/Å² and the improved tangent. FIRE moves it to 0.3 eV/Å or for 25 steps, and then, with its top image climbing and looser limits for the others, to 0.04 eV/Å or for 80 steps. A band that passes a resting place is split there. A top image that hasn't settled is then moved on its own, by BFGS. A hop is given up if its ends relax to other places, if over 0.12 eV/Å is left on its top image, or if an atom jumps over 2.2 Å between images. In a larger cell BFGS relaxes each form and saddle to 0.01 eV/Å or for 110 steps, with a saddle kept from moving along its band. Any band still running 120 minutes into the search is stopped, and so is any relaxation at 180 minutes.", "Fixed settings of DFT's correction of a hop: it takes up to 10 quasi-Newton steps, which start from the potential's force constants and move no atom over 0.2 Å. They end once the next is predicted to change the energy by under 0.02 eV, or 0.06 after the last that is allowed, and that change is added. A saddle whose first forces reach 0.15 eV/Å (rms) is also tested by a step off it, if any step is left. HSE06 takes its own such steps after the semilocal functional's, from that one's geometry and force constants wherever it has settled the cell.", "The remaining notes are on the crystal's structure and ground state.", "The gap in r²SCAN is typically 20 to 30% too narrow, by our tests."], "caution": "Some of these results are doubtful; see the notes after them.", "structure": {"cell": {"a": 8.191}, "sites": [["Ba", "8c", 0.25, 0.25, 0.25], ["Zr", "4a", 0, 0, 0], ["Ti", "4b", 0.5, 0.5, 0.5], ["O", "24e", 0.2573, 0, 0]], "relaxed_in": "r²SCAN", "starting_structure": "a calculated one from the Open Quantum Materials Database"}, "values": {"barrier_eV": 4.54, "path_crosses_the_crystal": "in all three directions", "hops_calculated_in_DFT": [{"between": "two Ba sites", "length_Å": 4.1, "direction": "along ⟨100⟩", "saddle_above_the_lowest_form_eV": 4.54}], "neighbours_of_the_moving_ion": {"at_the_limiting_saddle": "4 O at 2.40 Å and 2 Zr at 3.07 Å", "nearest_other_atom_there": "Ti at 3.12 Å", "nearest_O_there_had_they_not_moved": "2.02 to 2.08 Å", "nearest_O_when_it_is_on_its_lattice_site": "12 at 2.90 Å"}, "size_correction_in_the_barrier_eV": -0.16, "by_the_learned_potential_alone": {"barrier_eV": 4.8, "energies_along_the_limiting_hop_without_size_correction_eV": [0.0, 0.59, 2.0, 3.8, 4.96, 4.03, 2.22, 0.65, 0.0], "limiting_hop_bows_by_Å": 0.0}}, "ground_state": {"method": "r²SCAN", "program": "dft", "energy_above_hull_meV_per_atom": 1, "magnetic_order": "none"}, "notes_on_the_results": {"notes": ["For the vacancy, DFT's energy is that of a structure which the potential relaxed and DFT didn't, since DFT's forces on it were already small.", "For comparison, r²SCAN by the DFT code puts the limiting saddle 4.83 eV above the same form of the vacancy, with the same correction for the cell's size, where HSE06 has 4.54. The semilocal functional's forces were already small for the vacancy, which it left as the potential had relaxed it.", "On the vacancy as the potential had relaxed it, HSE06 found forces of 0.06 eV/Å (rms), so small that the gain from relaxing was only estimated. On the saddle as r²SCAN had relaxed it, HSE06 found forces of 0.08 eV/Å (rms), and took 1 step, which moved atoms by up to 0.03 Å.", "The potential's own barrier is rough, as any over 3 eV is, since a potential learns few cells that are so squeezed.", "In the supercell the potential has 4.96 eV for the saddle that limits its own easiest path, and on the same structures, with no atom moved, a second potential, PET-OMat, has 4.97 eV.", "The search follows a limited number of forms and hops, and can miss a lower path. Of 2 candidate hops, 1 was followed to a saddle."]}, "run_times": {"this_property": ["HSE06 single point, 4 runs: from 7 s (10 atoms, 4×4×4 k-mesh) to 63 s (79 atoms, 1 k-point, charged cell) on 16 vCPUs (AMD EPYC), summing to 2.8 min.", "r²SCAN single point, 4 runs: from 6 s (10 atoms, 4×4×4 k-mesh) to 30 s (79 atoms, 1 k-point, charged cell) on 4 vCPUs (AMD EPYC), summing to 82 s.", "The learned potential PET-MAD, relaxations and nudged elastic bands for a vacancy's hops (79 atoms, at least 1 path, minima and saddles relaxed again with 319 atoms): 2.8 min on 16 vCPUs (AMD EPYC).", "The learned potential PET-MAD, finite-difference Hessian to precondition DFT's steps, 2 runs (79 atoms): 2.3 to 2.4 min each on 4 vCPUs (AMD EPYC).", "Together these used 1.9 vCPU-hours."]}}